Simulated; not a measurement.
{"material": "amorphous Ti₀.₈Si₀.₂O₂ on GaN", "family": "amorphous insulators on GaN and silicon carbide", "design": {"channel": "GaN", "host": "Ti", "guest": "Si", "share": 0.2, "nitrogen": 0}, "what": "one cell of amorphous Ti₀.₈Si₀.₂O₂", "formula": "Ti28O70Si7", "method": "Quenched from the melt with the learned potential PET-MAD, which also gave the vibrations, and relaxed with its cell in r²SCAN (our DFT code). The gap with vibrations is from one snapshot, so its difference from the gap at rest is noisy. A gap is at Γ. It passes over one filled level for every 20 anions, and up to as many empty ones that are spread over fewer than ten atoms. The number of empty levels that are passed over is 0 in r²SCAN, 0 in HSE06, and in dielectric-dependent PBE0 0 at rest and 2 in the snapshot. So those four gaps may not all end on the same level. With no empty level passed over in each, and the same filled ones, the gaps would be 3.66, 4.88, 6.08 and 5.66 eV. Our DFT code is version 0.2.0, and VASP is version 6.6.1, in our patched build r10. PET-MAD gives forces in two ways, as the gradient of its energy and by a quicker direct prediction, which needn't agree with it. This cell was quenched with the gradient, and the glasses in the method's own check against measurements with the direct forces. The optical permittivity is from r²SCAN in VASP.", "check_against_measurements": {"summary": "Barriers for holes were compared with 18 photoemission values from three groups, mostly of simple oxides on GaN. A change of insulator within one group's values was 0.63 eV off, against 1.03 eV for predicting no change, but among the metal oxides alone it was hardly better than predicting no change. Barriers for electrons failed the same check (1.6 eV off, no better than no change), and oxynitrides, the interface's own dipole and the other properties are unchecked.", "properties": {"barrier for holes": {"bar": "missed, with an error in a change of 0.63 eV, where 0.5 was allowed and predicting no change gives 1.03", "least_change_taken_as_resolved": "0.65 eV"}}, "failed": {"barrier for electrons": "an error in a change of 1.63 eV, against a bar of 0.50 and 1.60 for predicting no change"}}, "known_limit": "Against 12 measured cases on GaN and SiC, ten of this method's conduction edges were within about 0.8 eV, as often high as low. MgO's was about 3 eV too low, and that of an oxide of Al and Ti 1.5 eV too high. So a change in the barrier for electrons between insulators was no better than predicting none.", "caveats": ["By our own rule, a cell is partly crystallised if its cations' strongest Bragg peak is over half a perfect crystal's. Glassy ones have 0.15 to 0.4 of it, and some lie between.", "The hybrid's gaps of these glasses can miss those of real films by about 2 eV either way. Silica's is 9.9 eV against a measured 8.9 (Afanas'ev and Stesmans, 2000), and MgO's barriers on GaN are 2.3 eV for holes and 0.1 for electrons, against a measured 1.2 and 2.8 (Supardan and colleagues, 2019)."], "quench_ps": 13.8, "partly_crystallised": false, "density_g_cm3": 2.663, "optical_permittivity_zz": 3.403, "gap_ev": {"r2scan": 3.658, "hse06": 4.876, "dielectric_dependent_pbe0": 6.085, "dielectric_dependent_pbe0_with_vibrations": 5.89}, "cations": {"Si": {"anions_around": 4.0, "median_bond_angstrom": 1.625}, "Ti": {"anions_around": 4.571, "median_bond_angstrom": 1.838}}, "largest_force_left_ev_angstrom": 0.037, "structure_from_learned_potential": {"lattice_angstrom": [[11.885, 0.0, 0.0], [0.0, 11.885, 0.0], [0.0, 0.0, 11.885]], "sites_fractional": [["Si", 0.9639, 0.8103, 0.934], ["O", 0.1189, 0.9153, 0.3606], ["O", 0.5834, 0.1819, 0.9788], ["Ti", 0.3816, 0.4282, 0.3004], ["O", 0.5884, 0.1781, 0.7062], ["O", 0.118, 0.2628, 0.1565], ["O", 0.5401, 0.1898, 0.183], ["O", 0.9566, 0.323, 0.889], ["O", 0.1724, 0.0627, 0.9619], ["O", 0.482, 0.8104, 0.8462], ["O", 0.1197, 0.5106, 0.8194], ["O", 0.6896, 0.3406, 0.5631], ["O", 0.0233, 0.1188, 0.807], ["O", 0.9598, 0.1417, 0.02], ["Ti", 0.8078, 0.2769, 0.4885], ["Si", 0.1967, 0.5979, 0.7463], ["Ti", 0.5909, 0.3429, 0.6746], ["O", 0.1501, 0.9811, 0.6556], ["Si", 0.7569, 0.6419, 0.2385], ["Ti", 0.8973, 0.0251, 0.1027], ["O", 0.3485, 0.8007, 0.6271], ["Ti", 0.0846, 0.2814, 0.4981], ["Ti", 0.1263, 0.0043, 0.8236], ["O", 0.6569, 0.5628, 0.1921], ["O", 0.2834, 0.9338, 0.8149], ["O", 0.9441, 0.2693, 0.5576], ["O", 0.1342, 0.1441, 0.4564], ["Ti", 0.5264, 0.6523, 0.207], ["O", 0.2941, 0.5285, 0.6797], ["O", 0.4455, 0.3084, 0.6178], ["O", 0.0288, 0.7249, 0.4634], ["O", 0.2657, 0.7303, 0.3933], ["Ti", 0.6049, 0.0639, 0.1125], ["Ti", 0.5786, 0.8886, 0.7568], ["O", 0.8944, 0.7134, 0.6446], ["Ti", 0.3094, 0.9552, 0.6565], ["O", 0.6396, 0.0027, 0.8348], ["O", 0.999, 0.5213, 0.2532], ["O", 0.8139, 0.6017, 0.3555], ["Ti", 0.9215, 0.4964, 0.3859], ["Si", 0.804, 0.7219, 0.7472], ["O", 0.9644, 0.9914, 0.5007], ["Si", 0.9392, 0.1868, 0.8904], ["Ti", 0.6729, 0.4892, 0.8328], ["Ti", 0.4495, 0.1329, 0.3056], ["Ti", 0.8537, 0.0101, 0.399], ["O", 0.6914, 0.7922, 0.7119], ["Ti", 0.1087, 0.4015, 0.2187], ["O", 0.4672, 0.8026, 0.2221], ["O", 0.7436, 0.9054, 0.412], ["Ti", 0.0766, 0.4134, 0.9248], ["Ti", 0.3619, 0.8141, 0.4788], ["Ti", 0.4708, 0.1298, 0.6053], ["Ti", 0.1187, 0.9996, 0.4927], ["O", 0.8124, 0.1548, 0.854], ["O", 0.0884, 0.7219, 0.2066], ["O", 0.7494, 0.0396, 0.0797], ["O", 0.9325, 0.8929, 0.0385], ["O", 0.8348, 0.3721, 0.375], ["O", 0.1818, 0.3062, 0.9328], ["O", 0.4893, 0.1169, 0.4547], ["O", 0.5692, 0.4894, 0.7233], ["O", 0.3576, 0.025, 0.2411], ["O", 0.4569, 0.5685, 0.3059], ["O", 0.0574, 0.8776, 0.8598], ["O", 0.8557, 0.6648, 0.1482], ["O", 0.2899, 0.9508, 0.4927], ["O", 0.3874, 0.2711, 0.3132], ["Ti", 0.322, 0.4069, 0.5913], ["O", 0.9659, 0.531, 0.5309], ["O", 0.2551, 0.6869, 0.8323], ["O", 0.7801, 0.1394, 0.433], ["O", 0.0667, 0.4802, 0.0662], ["O", 0.7753, 0.5948, 0.7897], ["O", 0.6716, 0.7511, 0.2579], ["O", 0.3432, 0.4474, 0.4494], ["O", 0.312, 0.8384, 0.0348], ["O", 0.4883, 0.4037, 0.15], ["O", 0.6264, 0.5076, 0.9757], ["O", 0.4489, 0.3905, 0.9531], ["O", 0.5054, 0.9687, 0.0515], ["O", 0.2497, 0.4526, 0.2294], ["O", 0.5872, 0.0047, 0.2622], ["Ti", 0.1912, 0.1948, 0.035], ["Ti", 0.6631, 0.1554, 0.8448], ["O", 0.5119, 0.8314, 0.4434], ["O", 0.9081, 0.0226, 0.2547], ["O", 0.4904, 0.9744, 0.6572], ["O", 0.0131, 0.6931, 0.9814], ["Ti", 0.1238, 0.7668, 0.3504], ["O", 0.3312, 0.1133, 0.6503], ["Ti", 0.6137, 0.8726, 0.3404], ["Ti", 0.4708, 0.2707, 0.0533], ["Ti", 0.0036, 0.6302, 0.123], ["Si", 0.5052, 0.4862, 0.0363], ["O", 0.6831, 0.3346, 0.8101], ["O", 0.3416, 0.1987, 0.0612], ["O", 0.1895, 0.335, 0.5942], ["O", 0.8573, 0.79, 0.853], ["Si", 0.9991, 0.6562, 0.5782], ["O", 0.4595, 0.6092, 0.0715], ["O", 0.1099, 0.6562, 0.658], ["Ti", 0.3345, 0.8056, 0.887], ["Ti", 0.3972, 0.9102, 0.1417], ["O", 0.0699, 0.3685, 0.3724]]}, "structure_after_r2scan": {"lattice_angstrom": [[12.042, 0.182, 0.043], [0.182, 11.833, -0.107], [0.043, -0.107, 11.629]], "sites_fractional": [["Si", 0.9607, 0.8102, 0.9315], ["O", 0.1233, 0.9129, 0.3562], ["O", 0.5853, 0.1804, 0.9769], ["Ti", 0.3786, 0.4328, 0.3003], ["O", 0.5897, 0.1779, 0.705], ["O", 0.124, 0.2595, 0.1532], ["O", 0.5382, 0.1915, 0.1834], ["O", 0.9532, 0.3228, 0.884], ["O", 0.1684, 0.0582, 0.964], ["O", 0.4817, 0.8081, 0.8475], ["O", 0.118, 0.5101, 0.818], ["O", 0.6887, 0.3479, 0.5627], ["O", 0.0248, 0.1181, 0.8016], ["O", 0.9505, 0.1432, 0.0179], ["Ti", 0.8117, 0.2828, 0.4913], ["Si", 0.1945, 0.5994, 0.7507], ["Ti", 0.5908, 0.3446, 0.6765], ["O", 0.1535, 0.977, 0.6519], ["Si", 0.7551, 0.6423, 0.2385], ["Ti", 0.896, 0.0282, 0.1042], ["O", 0.3551, 0.7969, 0.6249], ["Ti", 0.0853, 0.2829, 0.5022], ["Ti", 0.1233, 0.9992, 0.821], ["O", 0.655, 0.5621, 0.2005], ["O", 0.2812, 0.931, 0.8139], ["O", 0.9455, 0.2752, 0.5626], ["O", 0.1344, 0.1433, 0.4571], ["Ti", 0.5241, 0.6536, 0.2127], ["O", 0.2949, 0.5289, 0.6849], ["O", 0.4445, 0.3091, 0.6232], ["O", 0.0313, 0.7268, 0.4627], ["O", 0.2667, 0.7258, 0.3895], ["Ti", 0.6045, 0.0622, 0.1115], ["Ti", 0.576, 0.8855, 0.7579], ["O", 0.8955, 0.7159, 0.6457], ["Ti", 0.3144, 0.9542, 0.6531], ["O", 0.6415, 0.9984, 0.835], ["O", 0.9987, 0.5193, 0.2532], ["O", 0.8134, 0.6067, 0.3585], ["Ti", 0.9205, 0.499, 0.3867], ["Si", 0.8028, 0.7219, 0.7479], ["O", 0.9662, 0.9935, 0.5049], ["Si", 0.9365, 0.1864, 0.8851], ["Ti", 0.6776, 0.4899, 0.8344], ["Ti", 0.4469, 0.1359, 0.3056], ["Ti", 0.8541, 0.0119, 0.4043], ["O", 0.6888, 0.7884, 0.7085], ["Ti", 0.1115, 0.4002, 0.2182], ["O", 0.4642, 0.8052, 0.2293], ["O", 0.7452, 0.9094, 0.4153], ["Ti", 0.075, 0.4076, 0.9182], ["Ti", 0.3672, 0.8067, 0.4733], ["Ti", 0.4659, 0.1333, 0.6101], ["Ti", 0.1174, 0.9983, 0.4914], ["O", 0.8144, 0.1518, 0.8425], ["O", 0.086, 0.7161, 0.202], ["O", 0.7492, 0.0389, 0.0812], ["O", 0.9349, 0.893, 0.042], ["O", 0.8394, 0.3728, 0.3733], ["O", 0.1811, 0.299, 0.9216], ["O", 0.4861, 0.1179, 0.4575], ["O", 0.5707, 0.4929, 0.7285], ["O", 0.3551, 0.0326, 0.2391], ["O", 0.454, 0.5716, 0.312], ["O", 0.0513, 0.8749, 0.8535], ["O", 0.8519, 0.6572, 0.1435], ["O", 0.2973, 0.9461, 0.4881], ["O", 0.3833, 0.2755, 0.3125], ["Ti", 0.319, 0.4053, 0.5943], ["O", 0.972, 0.5324, 0.5321], ["O", 0.2513, 0.6876, 0.8393], ["O", 0.7813, 0.1443, 0.4385], ["O", 0.066, 0.4761, 0.0627], ["O", 0.7782, 0.5946, 0.7902], ["O", 0.6722, 0.7561, 0.2547], ["O", 0.3361, 0.4516, 0.4518], ["O", 0.3131, 0.8429, 0.0378], ["O", 0.4873, 0.4049, 0.1516], ["O", 0.6262, 0.505, 0.9794], ["O", 0.4485, 0.3923, 0.9509], ["O", 0.5092, 0.9652, 0.0495], ["O", 0.248, 0.4563, 0.2266], ["O", 0.5829, 0.0063, 0.2641], ["Ti", 0.198, 0.1918, 0.0295], ["Ti", 0.6661, 0.15, 0.8411], ["O", 0.5183, 0.8286, 0.4486], ["O", 0.9099, 0.0272, 0.2593], ["O", 0.487, 0.9751, 0.6611], ["O", 0.0094, 0.6898, 0.9743], ["Ti", 0.1265, 0.7631, 0.3471], ["O", 0.3274, 0.1142, 0.6527], ["Ti", 0.6164, 0.8764, 0.3458], ["Ti", 0.4713, 0.2705, 0.0504], ["Ti", 0.0009, 0.6261, 0.1176], ["Si", 0.5043, 0.4864, 0.0367], ["O", 0.6856, 0.3349, 0.809], ["O", 0.3475, 0.1943, 0.0507], ["O", 0.1891, 0.3351, 0.5996], ["O", 0.8503, 0.7942, 0.856], ["Si", 0.0021, 0.6589, 0.5791], ["O", 0.4585, 0.6114, 0.0742], ["O", 0.1111, 0.6605, 0.6603], ["Ti", 0.3348, 0.805, 0.8878], ["Ti", 0.4006, 0.9137, 0.1427], ["O", 0.0749, 0.3658, 0.3724]]}, "run_times": ["r²SCAN and HSE06 on the channel's crystal in our DFT code (4 atoms): 11 s on 16 vCPUs (Intel Xeon).", "melt and quench of the insulator on the channel with PET-MAD, 10 runs (282 atoms): 708 to 1,618 s each on 16 vCPUs (AMD EPYC, Intel Xeon).", "r²SCAN relaxation of the stack in our DFT code, 10 runs (372 atoms): 332 to 1,210 s each on 16 vCPUs (AMD EPYC, Intel Xeon).", "melt, quench and vibrations of the glass with PET-MAD, on its energy's gradient, 6 runs (105 atoms): 3,309 to 5,382 s each on 4 vCPUs (AMD EPYC, Intel Xeon).", "r²SCAN relaxation of the glass in our DFT code, 6 runs (105 atoms): 160 to 700 s each on 16 vCPUs (AMD EPYC).", "levels of the glass in our DFT code, once with HSE06 and twice with dielectric-dependent PBE0, 6 runs (105 atoms): 289 to 649 s each on 16 vCPUs (AMD EPYC, Intel Xeon)."]}